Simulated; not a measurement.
{"formula": "Lu2Ni17", "space_group": "P6_3/mmc", "property": "Bader charges", "method": {"name": "r²SCAN, with Bader's analysis of the density", "program": "our DFT code", "known_error": "In our tests on over 100 crystals, our DFT code's and VASP's mean charges of an element differed by 0.01 e in the median, and by about 0.3 e at most, in perchlorates, where our DFT code's match a calculation with all the electrons."}, "notes": ["Sites are numbered by element in the order of the structure's list, and are given only where an element's atoms differ by 0.05 e or more.", "A Bader charge is not an oxidation state: in a salt it's usually smaller, and in an alloy it also counts how the atoms share the space.", "Our own script averages the atoms' charges, and gives any maximum of the density on a bond between two like atoms of a non-metal or metalloid to those atoms.", "Electrons between the atoms, as in an electride, count as an atom's unless the density has a maximum there.", "The remaining notes are on the crystal's structure and ground state.", "r²SCAN can give a metal moments that are too large, or that the real one lacks, and can choose the wrong order."], "structure": {"cell": {"a": 8.172, "c": 7.901}, "sites": [["Lu", "2b", 0, 0, 0.25], ["Lu", "2c", "1/3", "2/3", 0.25], ["Ni", "4f", "1/3", "2/3", 0.6019], ["Ni", "6g", 0.5, 0, 0], ["Ni", "12j", 0.3708, 0.0434, 0.25], ["Ni", "12k", 0.1653, 0.3306, 0.022]], "relaxed_in": "r²SCAN", "starting_structure": "a calculated one from the Materials Project"}, "values": {"mean_charges_e": {"Lu": 1.72, "Ni": -0.2}, "charges_of_unlike_sites_e": {"Ni1": -0.06, "Ni2": -0.2, "Ni3": -0.2, "Ni4": -0.26}, "mean_basin_volumes_Å3": {"Lu": 13.5, "Ni": 11.8}}, "ground_state": {"method": "r²SCAN", "program": "our DFT code", "energy_above_hull_meV_per_atom": 11, "magnetic_order": "ferromagnetic"}, "run_times": {"this_property": ["Our DFT code, r²SCAN single point with Bader charges (38 atoms, 288 k-points, spin-polarised): 7.0 min on 16 vCPUs (Intel Xeon)."]}}